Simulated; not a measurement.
{"formula": "Ba2InO3F", "space_group": "P4/nmm", "property": "lattice thermal conductivity", "of": {"temperature_K": 300}, "method": {"name": "the phonons' Boltzmann equation with three-phonon, four-phonon and isotope scattering, and wave-like tunnelling between branches, on forces from r²SCAN", "program": "The DFT code, phono3py 4.13 and FourPhonon 1.3, with our own scripts for the force constants", "known_error": "In our tests near 300 K, some in PBEsol, crystals that were too anharmonic for this method or had imaginary modes came out at 0.3 to 4 times the measured value."}, "notes": ["The crystal is taken as perfectly ordered, and any mixing of its elements on one kind of site, as in a solid solution, would usually lower the conductivity, and greatly if their masses differ widely.", "An element's sites are numbered in the order in which the structure lists them.", "Wavevectors q are in the reciprocal axes of the conventional cell.", "The remaining notes are on the crystal's structure and ground state.", "The gap in r²SCAN is typically 20 to 30% too narrow, by our tests."], "caution": "Some of these results are doubtful; see the notes after them.", "structure": {"origin_choice": 2, "cell": {"a": 4.178, "c": 13.923}, "sites": [["Ba", "2c", 0.25, 0.25, 0.1021], ["Ba", "2c", 0.25, 0.25, 0.3801], ["In", "2c", 0.25, 0.25, 0.7663], ["O", "2c", 0.25, 0.25, 0.9179], ["O", "4f", 0.75, 0.25, 0.2591], ["F", "2c", 0.25, 0.25, 0.5743]], "relaxed_in": "r²SCAN", "starting_structure": "a calculated one from the Materials Project"}, "values": {"conductivity_W_per_m_K": null}, "ground_state": {"method": "r²SCAN", "program": "dft", "energy_above_hull_meV_per_atom": 0, "magnetic_order": "none"}, "notes_on_the_results": {"notes": ["The conductivity isn't settled, since at 300 K the calculated widths of its phonons are on average 9.1% of their frequencies, and we trust this perturbation theory only up to 8%. Without four-phonon scattering, whose calculated rates are unsure once they are so high, the mean width would be 4.7%. The fitted force constants give no imaginary phonon.", "The solution itself came to 1.60 W/(m K), as a mean over directions. That and the figures below may be far off, and count as no values. In our tests, crystals that were too anharmonic mostly came out at 0.4 to 0.9 times their measured conductivities, but CuI at 4 times. The force constants were fitted to the forces in 72 randomly displaced supercells, with Born charges found by perturbation theory with r²SCAN.", "By direction, the solution came to 1.93 W/(m K) in the plane of a and b, and 0.96 along c.", "The heat capacity is 2.11 MJ/(m³ K). In displacements as large as classical thermal motion's, the cubic forces are 18% of the harmonic ones. The strongest bonds set that figure, which says little of a loosely held atom. Over all the modes, most of which carry little heat, the phonons' widths are on average 9.1% of their frequencies, and would be 4.7% without four-phonon scattering. Four-phonon collisions make 21% of the scattering of those that carry the heat.", "Half of the heat is carried by phonons below 56 cm⁻¹, and nine tenths below 493, in a spectrum that reaches 674. Half is carried by free paths of over 5.8 nm, in modes that hold 1.5% of the heat capacity. Half is carried by phonons that are faster than 2.3 km/s, and half by those that live longer than 3.1 ps. These medians follow whichever modes still carry the heat, so more scattering can raise them. Those figures are of the mean over directions. In the worst one, half of the heat is carried by modes that hold 0.19% of the heat capacity, and the carriers' velocities have a median component that way of 1.8 km/s, and their lifetimes a median of 7.1 ps. In the best, those are 1.3%, 2.0 km/s and 2.0 ps.", "By frequency, in steps of 100 cm⁻¹ from zero, the shares of the heat are 63, 10, 11, 4, 3 and 8%, with 2% above 600. By branch, counted from the lowest at each wavevector, the first 6 carry 18, 17, 11, 4, 8 and 1%, and the other 36 together 42%.", "These are the 8 modes with the largest shares of the heat on this mesh of 507 wavevectors, each with its number of equivalent wavevectors, its frequency, speed and lifetime, and their joint share: branch 1 at q = (1/13, 0, 0), ×4, 14 cm⁻¹, 2.4 km/s, 60 ps, 5.9%; branch 3 at q = (1/13, 0, 0), ×4, 29 cm⁻¹, 4.7 km/s, 12 ps, 4.7%; branch 2 at q = (1/13, 0, 1/3), ×8, 24 cm⁻¹, 2.4 km/s, 16 ps, 3.4%; branch 5 at q = (1/13, 0, 1/3), ×8, 48 cm⁻¹, 3.5 km/s, 7.1 ps, 3.4%; branch 2 at q = (1/13, 1/13, 0), ×4, 20 cm⁻¹, 2.3 km/s, 36 ps, 3.0%; branch 2 at q = (1/13, 0, 0), ×4, 18 cm⁻¹, 2.8 km/s, 18 ps, 2.4%; branch 5 at q = (1/13, 1/13, 1/3), ×8, 56 cm⁻¹, 3.8 km/s, 4.9 ps, 2.2%; branch 1 at q = (1/13, 0, 1/3), ×8, 24 cm⁻¹, 2.2 km/s, 12 ps, 2.1%. The modes nearest Γ also stand for the longer waves that the mesh misses, so their shares, and those of the lowest frequencies, depend on the mesh. The four-phonon rates are sampled at random, so the lifetime and share of a mode that is scattered mostly that way can be far off.", "It would be 28% higher without four-phonon scattering, the same with one isotope of each element, and the same by relaxation times, which treat every collision as resisting the flow. Tunnelling between modes gives 23% of it, or 0.37 W/(m K), which is left out of the shares of the heat above. Our own correction for the longest sound waves, which phono3py's mesh samples poorly, gives 10% of the conductivity. In grains of 100 nm, whose walls scatter every phonon, it is 1.40 W/(m K), or 87% as much. Of the heat in those grains, tunnelling aside, half is carried below 73 cm⁻¹ and nine tenths below 507, and the lowest three branches carry 37%. With the bulk crystal's tunnelling, the conductivity within such a grain is 1.68 W/(m K) along a, 1.68 along b and 0.84 along c. Tunnelling isn't calculated again for the mean values without four-phonon scattering, with one isotope of each element and in grains, but is held at 0.37 W/(m K).", "By the fitted force constants, the lowest optical mode at Γ is 42 cm⁻¹, moving the atoms mostly perpendicular to c, with 62% of its kinetic energy on Ba (44% on Ba2 and 18% on Ba1) and 27% on In; and the lowest mode of the waves that double the cell, at Z, is 22 cm⁻¹, moving the atoms mostly perpendicular to c, with 63% of its kinetic energy on Ba (38% on Ba1 and 25% on Ba2), 25% on In and 11% on O. Under 40 cm⁻¹ the fit can be off by tens of cm⁻¹, and can hide a weak instability.", "At 300 K its phonons are strongly damped. Heat then also shifts their frequencies, which is left out, and can change the value by a third or more.", "A separate calculation of its harmonic spectrum, by frozen waves, found no imaginary mode at its own wavevectors."]}, "run_times": {"this_property": ["Drawing of randomly displaced supercells: 2 s on 4 vCPUs (AMD EPYC).", "r²SCAN single point, 40 runs: from 7 s (70 atoms, 3 k-points) to 19 s (70 atoms, 2×2×2 k-mesh) on 16 vCPUs (AMD EPYC), summing to 6.8 min.", "r²SCAN single point, 36 runs: from 10 s (42 atoms, 3 k-points) to 22 s (56 atoms, 4 k-points) on 4 vCPUs (AMD EPYC), summing to 10 min.", "r²SCAN DFPT permittivity and Born charges with their ground state (14 atoms, 36 k-points, further k-points of its own for the field's response): 9 s on 16 vCPUs (AMD EPYC).", "phono3py and FourPhonon, phonon Boltzmann transport with three-phonon scattering and randomly sampled four-phonon processes, after a fit of force constants to given forces (14 atoms, 507 three-phonon q-points): 3.4 min on 16 vCPUs (AMD EPYC).", "Together these used 3.4 vCPU-hours."]}}